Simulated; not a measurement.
{"formula": "Sb2Se3", "space_group": "Pnma", "property": "an insulator's quasiparticle gap, with spin–orbit coupling", "method": {"name": "G₀W₀ with spin–orbit coupling, starting from the crystal as relaxed in r²SCAN+rVV10", "program": "dft", "run_in": "G₀W₀ with spin–orbit coupling", "as_run": ["G₀W₀ from r²SCAN, by the DFT code, on the structure that r²SCAN+rVV10 relaxed in the DFT code, with the screening's full dependence on frequency and without phonons. Each band edge is then moved as spin–orbit coupling moves it in r²SCAN."], "by_quantity": ["band gap, least direct gap: G₀W₀ from r²SCAN, plus r²SCAN's shift by spin–orbit coupling"], "in_general": "One step of many-body perturbation theory corrects the band edges, usually r²SCAN's. With elements beyond Ni, each then moves as spin–orbit coupling moves it in r²SCAN. Excitons and phonons are left out. On 23 heavy-atom crystals it missed measured gaps by 0.2 eV on average and 0.9 at worst, mostly too wide. Beyond those, CsF's was 0.8 too narrow. Copper's filled d levels make gaps about 1 eV too narrow, probably partly because our basis is incomplete. The DFT code calculates the quasiparticle levels, and r²SCAN's with and without the coupling. Our own scripts extrapolate the first in plane waves and k-points, interpolate them onto the crystal's denser bands, and add the coupling's effect.", "caveats": ["No parameter was fitted to measurement, but r²SCAN is G₀W₀'s usual start here because it came nearest to measured gaps in tests, which may have included this crystal."]}, "notes": ["G₀W₀ from r²SCAN, by the DFT code, on the structure that r²SCAN+rVV10 relaxed in the DFT code, with the screening's full dependence on frequency and without phonons. Each band edge is then moved as spin–orbit coupling moves it in r²SCAN."], "caution": "Some of these results are doubtful; see the notes after them.", "structure": {"cell": {"a": 12.01, "b": 3.989, "c": 11.599}, "sites": [["Sb", "4c", 0.0302, 0.25, 0.1708], ["Sb", "4c", 0.3551, 0.25, 0.9615], ["Se", "4c", 0.053, 0.25, 0.6287], ["Se", "4c", 0.2105, 0.25, 0.306], ["Se", "4c", 0.372, 0.25, 0.5541]], "relaxed_in": "r²SCAN+rVV10", "starting_structure": "a measured one from the Crystallography Open Database"}, "values": {"band_gap_by_G₀W₀_plus_r²SCAN's_shift_by_spin–orbit_coupling_in_eV": 1.37, "least_direct_gap_by_G₀W₀_plus_r²SCAN's_shift_by_spin–orbit_coupling_in_eV": 1.39, "excess_of_the_least_direct_gap_over_the_band_gap_by_G₀W₀_plus_r²SCAN's_shift_by_spin–orbit_coupling_in_eV": 0.02}, "notes_on_the_results": {"notes": ["Band gap in G₀W₀, with spin–orbit coupling: 1.37 eV, indirect, from a point near k = (0, 0, 0.18) to a point near k = (0, 0, 0.29). At their nearest, the two edges' k-points lie 0.06 Å⁻¹ apart. The least direct gap is 1.39 eV, at a point near k = (0, 0, 0.22). Other k-points, in another valley or along a flat band, lie so near an edge in energy that whether the gap is direct is too close to tell. Taken at face value, the valence band is 0.03 eV lower at the zone-boundary point k = (0.5, 0, 0) than at a point near k = (0, 0, 0.18). Here k is in the reciprocal axes of the conventional cell. Without the coupling the band gap is 1.46 eV. The steps and the error that follow are of that gap.", "In r²SCAN without rVV10, G₀W₀'s two edge states lie 1.13 eV apart. With bare exact exchange in place of r²SCAN's exchange and correlation they would lie 5.3 eV apart, so screening takes back 3.8 eV. The quasiparticles' weights Z are 0.76 at the top and 0.78 at the bottom.", "Convergence: 12 k-points, with the screening and the empty bands cut off at 100 eV, give an unconverged 1.32 eV. Extrapolating the mesh, from 4 and 12 points, changes that by +0.02 eV. Extrapolating the basis, by runs with harder PAW files and cutoffs of up to 260 eV on a coarser mesh, and by a remainder that is fitted to higher cutoffs in small cells, changes it by +0.12 eV. An edge lies between the mesh's points, where the correction is interpolated. The numerical error is about ±0.06 eV, mostly from the basis."], "on_the_method": {"caveats": ["An edge lies between the mesh's points, where the correction is interpolated. The numerical error is about ±0.06 eV, mostly from the basis."], "uncertainty_of_the_calculation": {"band gap": "0.06 eV"}}}, "run_times": {"this_calculation": ["G₀W₀@r²SCAN quasiparticle energies with their ground state, 2 runs (20 atoms, 1,418 bands, 100 eV screening cutoff): 10 min (2 k-points) and 13 min (4 k-points) on 4 vCPUs (Intel Xeon).", "G₀W₀@r²SCAN quasiparticle energies with their ground state, 3 runs (20 atoms): from 2.6 min (2 k-points, 1,538 bands, 105 eV screening cutoff) to 55 min (12 k-points, 1,418 bands, 100 eV screening cutoff) on 16 vCPUs, summing to 75 min.", "G₀W₀@r²SCAN quasiparticle energies with their ground state (20 atoms, 2 k-points, 5,470 bands, 260 eV screening cutoff): 38 min on 60 vCPUs (Intel Xeon).", "r²SCAN+rVV10 single point with band energies, 2 runs (20 atoms, 20 k-points): 29 s (bands at 5 k-points) and 34 s (bands at 4 k-points) on 4 vCPUs (AMD EPYC).", "r²SCAN single point (20 atoms, 20 k-points): 46 s on 4 vCPUs (Intel Xeon).", "r²SCAN single point (20 atoms, 84 k-points): 15 s on 16 vCPUs (Intel Xeon).", "r²SCAN single point with band energies, 3 runs (20 atoms, 20 k-points): from 21 s (bands at 35 k-points) to 61 s (bands at 59 k-points) on 16 vCPUs (Intel Xeon), summing to 1.9 min.", "r²SCAN single point with band energies (20 atoms, 20 k-points, bands at 5 k-points): 23 s on 4 vCPUs (AMD EPYC).", "r²SCAN+SOC single point with band energies (20 atoms, 20 k-points, with a search for the band edges over many further k-points): 32 min on 16 vCPUs (AMD EPYC).", "Together these used 69 vCPU-hours."]}}